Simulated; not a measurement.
{"formula": "C9H6N12S4Zn4", "space_group": "R3m", "property": "infrared spectrum", "method": {"name": "r²SCAN+rVV10, from the harmonic vibrations at Γ and the Born charges, with the response to a field in r²SCAN", "program": "dft", "known_error": "In our tests of r²SCAN on 200 measured infrared and Raman lines of 41 crystals, half of the frequencies were within 1.6% and nine in ten within 7%, soft ones worst, but no intensity was compared with a measurement."}, "notes": ["By symmetry, the optical modes are 20A1 + 34E, seen in both Raman and infrared spectra; and 14A2, seen in neither.", "Only a few kinds of bond are examined in naming a mode's motion, so it may also stretch others.", "The lines are at their harmonic, transverse frequencies. Stability away from Γ wasn't calculated. Intensities are areas, averaged over directions and for a mole of the formula as it's written. A relative one has the largest as 100, and is null where symmetry forbids the line. Brackets give the direction of the field that is absorbed. Only the main shares of the kinetic energy are given.", "Harmonic stretches of bonds to H lie several per cent above the real ones.", "The remaining notes are on the crystal's structure and ground state.", "The gap in r²SCAN+rVV10 is typically 20 to 30% too narrow, by our tests."], "caution": "Some of these results are doubtful; see the notes after them.", "values": {"infrared_active_lines": 54, "strongest_line_cm-1": 2145, "its_intensity_km_per_mol": 3676, "total_intensity_km_per_mol": 8449, "highest_polar_longitudinal_frequency_cm-1": 3251, "lines": [{"frequency_cm-1": 16, "symmetry": "E (⊥ c)", "relative_intensity": 0, "raman_active": true, "kinetic_energy": "Zn 32%, N 29%, S 26%"}, {"frequency_cm-1": 76, "symmetry": "A1 (∥ c)", "relative_intensity": 1, "raman_active": true, "kinetic_energy": "S 62%, Zn 25%"}, {"frequency_cm-1": 76, "symmetry": "E (⊥ c)", "relative_intensity": 0, "raman_active": true, "kinetic_energy": "S 49%, Zn 29%"}, {"frequency_cm-1": 90, "symmetry": "E (⊥ c)", "relative_intensity": 1, "raman_active": true, "kinetic_energy": "S 44%, C 21%, N 20%"}, {"frequency_cm-1": 92, "symmetry": "A2", "relative_intensity": null, "raman_active": false, "kinetic_energy": "N 55%, C 23%, S 21%", "motion": "shifts SCN groups"}, {"frequency_cm-1": 97, "symmetry": "A2", "relative_intensity": null, "raman_active": false, "kinetic_energy": "S 59%, N 31%", "motion": "turns SCN groups"}, {"frequency_cm-1": 102, "symmetry": "E (⊥ c)", "relative_intensity": 0, "raman_active": true, "kinetic_energy": "S 52%, Zn 36%"}, {"frequency_cm-1": 107, "symmetry": "A1 (∥ c)", "relative_intensity": 0, "raman_active": true, "kinetic_energy": "Zn 61%, N 21%"}, {"frequency_cm-1": 126, "symmetry": "E (⊥ c)", "relative_intensity": 0, "raman_active": true, "kinetic_energy": "N 70%, C 16%", "motion": "turns SCN groups"}, {"frequency_cm-1": 143, "symmetry": "E (⊥ c)", "relative_intensity": 0, "raman_active": true, "kinetic_energy": "N 44%, S 25%, C 21%", "motion": "shifts C₂H₂N₃ groups"}, {"frequency_cm-1": 148, "symmetry": "A2", "relative_intensity": null, "raman_active": false, "kinetic_energy": "C 43%, N 27%", "motion": "turns C₂H₂N₃ groups"}, {"frequency_cm-1": 149, "symmetry": "A1 (∥ c)", "relative_intensity": 0, "raman_active": true, "kinetic_energy": "N 39%, C 25%, S 20%", "motion": "shifts C₂H₂N₃ groups"}, {"frequency_cm-1": 158, "symmetry": "A2", "relative_intensity": null, "raman_active": false, "kinetic_energy": "Zn 45%, N 23%, C 20%"}, {"frequency_cm-1": 161, "symmetry": "E (⊥ c)", "relative_intensity": 2, "raman_active": true, "kinetic_energy": "N 66%, C 17%", "motion": "turns SCN groups"}, {"frequency_cm-1": 164, "symmetry": "A1 (∥ c)", "relative_intensity": 4, "raman_active": true, "kinetic_energy": "N 57%, Zn 27%"}, {"frequency_cm-1": 185, "symmetry": "E (⊥ c)", "relative_intensity": 0, "raman_active": true, "kinetic_energy": "C 44%, N 25%, Zn 17%", "motion": "turns C₂H₂N₃ groups"}, {"frequency_cm-1": 189, "symmetry": "E (⊥ c)", "relative_intensity": 0, "raman_active": true, "kinetic_energy": "N 42%, Zn 31%, C 20%"}, {"frequency_cm-1": 217, "symmetry": "E (⊥ c)", "relative_intensity": 2, "raman_active": true, "kinetic_energy": "N 52%, Zn 30%"}, {"frequency_cm-1": 219, "symmetry": "A1 (∥ c)", "relative_intensity": 0, "raman_active": true, "kinetic_energy": "Zn 70%"}, {"frequency_cm-1": 220, "symmetry": "E (⊥ c)", "relative_intensity": 1, "raman_active": true, "kinetic_energy": "Zn 42%, N 38%"}, {"frequency_cm-1": 226, "symmetry": "A1 (∥ c)", "relative_intensity": 0, "raman_active": true, "kinetic_energy": "N 96%", "motion": "turns C₂H₂N₃ groups"}, {"frequency_cm-1": 232, "symmetry": "A2", "relative_intensity": null, "raman_active": false, "kinetic_energy": "N 35%, C 34%, Zn 24%"}, {"frequency_cm-1": 248, "symmetry": "A1 (∥ c)", "relative_intensity": 0, "raman_active": true, "kinetic_energy": "S 49%, Zn 26%", "motion": "shifts SCN groups"}, {"frequency_cm-1": 261, "symmetry": "A2", "relative_intensity": null, "raman_active": false, "kinetic_energy": "N 56%, C 22%", "motion": "turns C₂H₂N₃ groups"}, {"frequency_cm-1": 284, "symmetry": "E (⊥ c)", "relative_intensity": 8, "raman_active": true, "kinetic_energy": "Zn 46%, S 37%"}, {"frequency_cm-1": 304, "symmetry": "E (⊥ c)", "relative_intensity": 2, "raman_active": true, "kinetic_energy": "N 53%, C 24%", "motion": "turns C₂H₂N₃ groups"}, {"frequency_cm-1": 320, "symmetry": "E (⊥ c)", "relative_intensity": 6, "raman_active": true, "kinetic_energy": "S 74%, Zn 22%"}, {"frequency_cm-1": 324, "symmetry": "A1 (∥ c)", "relative_intensity": 6, "raman_active": true, "kinetic_energy": "N 32%, Zn 24%, S 23%"}, {"frequency_cm-1": 344, "symmetry": "E (⊥ c)", "relative_intensity": 7, "raman_active": true, "kinetic_energy": "N 46%, C 27%, Zn 21%", "motion": "shifts C₂H₂N₃ groups"}, {"frequency_cm-1": 379, "symmetry": "A1 (∥ c)", "relative_intensity": 0, "raman_active": true, "kinetic_energy": "S 64%"}, {"frequency_cm-1": 476, "symmetry": "A2", "relative_intensity": null, "raman_active": false, "kinetic_energy": "C 78%, N 16%", "motion": "bends SCN groups"}, {"frequency_cm-1": 477, "symmetry": "E (⊥ c)", "relative_intensity": 0, "raman_active": true, "kinetic_energy": "C 76%, N 18%", "motion": "bends SCN groups"}, {"frequency_cm-1": 478, "symmetry": "A1 (∥ c)", "relative_intensity": 0, "raman_active": true, "kinetic_energy": "C 75%, N 20%", "motion": "bends SCN groups"}, {"frequency_cm-1": 481, "symmetry": "E (⊥ c)", "relative_intensity": 0, "raman_active": true, "kinetic_energy": "C 74%, N 21%", "motion": "bends SCN groups"}, {"frequency_cm-1": 665, "symmetry": "A1 (∥ c)", "relative_intensity": 7, "raman_active": true, "kinetic_energy": "N 39%, H 33%, C 28%", "motion": "bends C₂H₂N₃ groups"}, {"frequency_cm-1": 676, "symmetry": "E (⊥ c)", "relative_intensity": 2, "raman_active": true, "kinetic_energy": "N 40%, C 32%, H 28%", "motion": "bends C₂H₂N₃ groups"}, {"frequency_cm-1": 683, "symmetry": "A2", "relative_intensity": null, "raman_active": false, "kinetic_energy": "N 73%", "motion": "bends C₂H₂N₃ groups"}, {"frequency_cm-1": 689, "symmetry": "E (⊥ c)", "relative_intensity": 0, "raman_active": true, "kinetic_energy": "N 73%, C 16%", "motion": "bends C₂H₂N₃ groups"}, {"frequency_cm-1": 865, "symmetry": "A2", "relative_intensity": null, "raman_active": false, "kinetic_energy": "H 68%, C 31%", "motion": "bends C₂H₂N₃ groups"}, {"frequency_cm-1": 869, "symmetry": "E (⊥ c)", "relative_intensity": 0, "raman_active": true, "kinetic_energy": "N 37%, S 31%, C 24%", "motion": "stretches C–S"}, {"frequency_cm-1": 870, "symmetry": "A1 (∥ c)", "relative_intensity": 5, "raman_active": true, "kinetic_energy": "H 62%, C 31%", "motion": "bends C₂H₂N₃ groups"}, {"frequency_cm-1": 874, "symmetry": "A1 (∥ c)", "relative_intensity": 0, "raman_active": true, "kinetic_energy": "N 41%, S 34%, C 24%", "motion": "stretches C–S"}, {"frequency_cm-1": 882, "symmetry": "E (⊥ c)", "relative_intensity": 4, "raman_active": true, "kinetic_energy": "H 67%, C 27%", "motion": "bends C₂H₂N₃ groups"}, {"frequency_cm-1": 886, "symmetry": "E (⊥ c)", "relative_intensity": 0, "raman_active": true, "kinetic_energy": "H 65%, C 26%", "motion": "bends C₂H₂N₃ groups"}, {"frequency_cm-1": 1024, "symmetry": "E (⊥ c)", "relative_intensity": 2, "raman_active": true, "kinetic_energy": "N 55%, C 35%", "motion": "bends C₂H₂N₃ groups"}, {"frequency_cm-1": 1024, "symmetry": "A1 (∥ c)", "relative_intensity": 1, "raman_active": true, "kinetic_energy": "N 56%, C 33%", "motion": "bends C₂H₂N₃ groups"}, {"frequency_cm-1": 1052, "symmetry": "A2", "relative_intensity": null, "raman_active": false, "kinetic_energy": "N 67%, C 28%", "motion": "bends C₂H₂N₃ groups"}, {"frequency_cm-1": 1052, "symmetry": "E (⊥ c)", "relative_intensity": 1, "raman_active": true, "kinetic_energy": "N 67%, C 28%", "motion": "bends C₂H₂N₃ groups"}, {"frequency_cm-1": 1095, "symmetry": "A1 (∥ c)", "relative_intensity": 1, "raman_active": true, "kinetic_energy": "N 60%, H 24%, C 16%"}, {"frequency_cm-1": 1099, "symmetry": "E (⊥ c)", "relative_intensity": 7, "raman_active": true, "kinetic_energy": "N 69%, H 20%", "motion": "stretches N–N"}, {"frequency_cm-1": 1185, "symmetry": "E (⊥ c)", "relative_intensity": 9, "raman_active": true, "kinetic_energy": "H 44%, N 40%, C 16%"}, {"frequency_cm-1": 1186, "symmetry": "A1 (∥ c)", "relative_intensity": 0, "raman_active": true, "kinetic_energy": "N 49%, H 38%"}, {"frequency_cm-1": 1231, "symmetry": "A2", "relative_intensity": null, "raman_active": false, "kinetic_energy": "H 69%, N 26%", "motion": "bends C₂H₂N₃ groups"}, {"frequency_cm-1": 1238, "symmetry": "E (⊥ c)", "relative_intensity": 0, "raman_active": true, "kinetic_energy": "H 68%, N 26%", "motion": "bends C₂H₂N₃ groups"}, {"frequency_cm-1": 1322, "symmetry": "E (⊥ c)", "relative_intensity": 10, "raman_active": true, "kinetic_energy": "C 46%, N 45%", "motion": "stretches C–N"}, {"frequency_cm-1": 1324, "symmetry": "A2", "relative_intensity": null, "raman_active": false, "kinetic_energy": "N 47%, C 46%", "motion": "stretches C–N"}, {"frequency_cm-1": 1335, "symmetry": "A1 (∥ c)", "relative_intensity": 0, "raman_active": true, "kinetic_energy": "N 52%, C 35%", "motion": "stretches C–N symmetrically"}, {"frequency_cm-1": 1338, "symmetry": "E (⊥ c)", "relative_intensity": 1, "raman_active": true, "kinetic_energy": "N 52%, C 35%", "motion": "stretches C–N symmetrically"}, {"frequency_cm-1": 1460, "symmetry": "A2", "relative_intensity": null, "raman_active": false, "kinetic_energy": "C 43%, N 42%", "motion": "stretches C–N"}, {"frequency_cm-1": 1462, "symmetry": "E (⊥ c)", "relative_intensity": 0, "raman_active": true, "kinetic_energy": "C 43%, N 43%", "motion": "stretches C–N"}, {"frequency_cm-1": 1547, "symmetry": "A1 (∥ c)", "relative_intensity": 6, "raman_active": true, "kinetic_energy": "C 56%, N 24%, H 20%", "motion": "stretches C–N"}, {"frequency_cm-1": 1549, "symmetry": "E (⊥ c)", "relative_intensity": 11, "raman_active": true, "kinetic_energy": "C 56%, N 24%, H 19%", "motion": "stretches C–N"}, {"frequency_cm-1": 2145, "symmetry": "E (⊥ c)", "relative_intensity": 100, "raman_active": true, "kinetic_energy": "C 59%, N 41%", "motion": "stretches C–N"}, {"frequency_cm-1": 2149, "symmetry": "A1 (∥ c)", "relative_intensity": 14, "raman_active": true, "kinetic_energy": "C 58%, N 41%", "motion": "stretches C–N"}, {"frequency_cm-1": 3245, "symmetry": "E (⊥ c)", "relative_intensity": 3, "raman_active": true, "kinetic_energy": "H 91%", "motion": "stretches C–H"}, {"frequency_cm-1": 3246, "symmetry": "A2", "relative_intensity": null, "raman_active": false, "kinetic_energy": "H 91%", "motion": "stretches C–H"}, {"frequency_cm-1": 3250, "symmetry": "E (⊥ c)", "relative_intensity": 0, "raman_active": true, "kinetic_energy": "H 91%", "motion": "stretches C–H"}, {"frequency_cm-1": 3251, "symmetry": "A1 (∥ c)", "relative_intensity": 0, "raman_active": true, "kinetic_energy": "H 91%", "motion": "stretches C–H"}]}, "structure": {"cell": {"a": 13.964, "c": 8.089}, "sites": [["Zn", "3a", 0, 0, 0], ["Zn", "9b", 0.0812, 0.9188, 0.4363], ["C", "9b", 0.1228, 0.8772, 0.8883], ["C", "18c", 0.1113, 0.3744, 0.2948], ["N", "9b", 0.0763, 0.9237, 0.9304], ["N", "9b", 0.1561, 0.8439, 0.3381], ["N", "18c", 0.1856, 0.4692, 0.2292], ["H", "18c", 0.0257, 0.3508, 0.3121], ["S", "3a", 0, 0, 0.2904], ["S", "9b", 0.1862, 0.8138, 0.8251]], "relaxed_in": "r²SCAN+rVV10", "starting_structure": "a measured one from the Crystallography Open Database"}, "ground_state": {"method": "r²SCAN+rVV10", "program": "dft", "energy_above_hull_meV_per_atom": 216, "magnetic_order": "none"}, "notes_on_the_results": {"notes": ["The Born charges, as means over directions and each element's atoms, are 2.16 for Zn, 0.56 for C, −0.93 for N, 0.21 for H and −0.94 for S. A line's dipole needn't follow from the mean Born charges, since their principal values run from 1.66 to 2.50 for Zn, from −0.13 to 2.99 for C, from −3.04 to −0.33 for N and from −1.57 to −0.35 for S.", "The polar mode at 16 cm⁻¹ is so soft that a small error in the forces would move it far.", "The lowest vibration at Γ, at 16 cm⁻¹, is too near zero to tell whether the crystal would distort."]}, "run_times": {"this_property": ["r²SCAN+rVV10 finite-difference Γ-point phonons with their ground state (35 atoms, 3×3×3 k-mesh): 3.8 min on 16 vCPUs (AMD EPYC).", "r²SCAN DFPT permittivity and Born charges with their ground state (35 atoms, 3×3×3 k-mesh, further k-points of its own for the field's response): 29 s on 16 vCPUs (AMD EPYC).", "Together these used 69 vCPU-minutes."]}}